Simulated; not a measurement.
{"formula": "Zn4Se3S", "space_group": "R3m", "property": "point defect", "of": {"defect": "Al on Zn's site", "site": ["Zn", "3a", 0, 0, 0]}, "method": {"name": "HSE06 supercell at one k-point, with the atoms held where r²SCAN left them after a search in PBEsol, and corrected for its size", "program": "VASP 6.6.1, with our DFT code for the band gap and the permittivities, and pydefect 0.10.1 for the correction", "known_error": "Twenty donors' levels were 0.13 eV from measured ones on average, but the eight deeper than 0.1 eV were 0.3 off and the worst 1.2."}, "notes": ["Only the nearest neighbours are listed, so longer bonds may be left out.", "The remaining notes are on the crystal's structure and ground state.", "The gap in r²SCAN is typically 20 to 30% too narrow, by our tests."], "caution": "Some of these results are doubtful; see the notes after them.", "values": {"host_band_gap_eV": 2.47, "stable_charges": [1, 0], "transition_levels": [{"charges": "+1/0", "above_valence_band_eV": 2.45, "below_conduction_band_eV": 0.03, "kind": "shallow donor"}]}, "structure": {"cell": {"a": 3.957, "c": 38.791}, "sites": [["Zn", "3a", 0, 0, 0], ["Zn", "3a", 0, 0, 0.2482], ["Zn", "3a", 0, 0, 0.4966], ["Zn", "3a", 0, 0, 0.7448], ["Se", "3a", 0, 0, 0.3114], ["Se", "3a", 0, 0, 0.5598], ["Se", "3a", 0, 0, 0.8081], ["S", "3a", 0, 0, 0.0602]], "relaxed_in": "r²SCAN", "starting_structure": "a calculated one from the Alexandria database"}, "ground_state": {"method": "r²SCAN", "program": "our DFT code", "energy_above_hull_meV_per_atom": 9, "magnetic_order": "none"}, "notes_on_the_results": {"notes": ["Charges from +1 to −1 were calculated, in a supercell of 56 atoms whose images lie 10.5 Å apart. There, at one mean-value k-point, away from Γ, VASP relaxed twelve defect structures with PBEsol, and then, with r²SCAN, the best at each charge that the defect held. A relaxation stops, often at its first step in the second functional, once it is predicted to gain under 4 meV more in the first or 8 meV in the second, and that gain is counted. One that runs out of steps may have up to 50 meV left. The size correction (after Kumagai and Oba) uses a static permittivity of 9.2 to 9.3 by axis. Of three sites it is on the one that is lowest at a charge of +1, by 0.07 and 0.09 eV in PBEsol. Its other charges were started only there, and on another site its levels may differ. Of the four sites that Zn has, only three were calculated.", "VASP then ran HSE06 on two of the defect's structures and on the perfect cell, with the atoms held. Those are the states that were stable in r²SCAN or might become so, and the hybrid hasn't tested any other charge. The valence-band top is the perfect cell's highest level, moved by r²SCAN's step from its k-point to the true top, and the gap of 2.5 eV is HSE06's by our DFT code.", "As the Fermi level rises through the gap, the defect's charge goes from +1 to 0. (+1/0) is shallow: no deeper state of its electron was found, and a hydrogen-like model with a calculated band mass of 0.16 free-electron masses binds it by roughly 0.025 eV. No negative state was found to be stable in the gap.", "Counting from the valence-band top, the study from r²SCAN's energies, in the same gap, has (+1/0) shallow, about 0.025 eV from the conduction-band bottom by a hydrogen-like model.", "At a charge of +1, it has 1 S at 2.27 Å and 3 Se at 2.39 Å, where Zn had 1 S at 2.33 Å and 3 Se at 2.44 Å.", "In HSE06 some of the charge is in a band at a charge of 0, so that state is left out.", "These further numbers aren't settled. A state at a charge of 0 isn't counted, since some of the charge is in a band. If it is counted, then by HSE06's own states, at +1 and 0, (+1/0) lies 0.79 eV inside the conduction band. The energy of so spread an electron depends on the cell. At its one k-point, the perfect crystal's lowest empty level lies 1.12 eV above the conduction-band bottom, and the electron gains up to 0.11 eV by exchange with itself.", "A shallow level's depth isn't the hybrid's own, since the model takes its mass and permittivity from the study in r²SCAN. HSE06 often makes so wide a gap too narrow, by a few tenths of an eV or, in the widest, by over 2 eV, so levels may lie further from one edge or both than is given, and one just inside the true gap may be missed."]}, "run_times": {"this_property": ["Our DFT code, r²SCAN single point (8 atoms, 64 k-points): 6 s on 4 vCPUs (Intel Xeon Platinum 8488C).", "Our DFT code, HSE06 single point (8 atoms, 64 k-points): 29 s on 16 vCPUs (AMD EPYC).", "Our DFT code, r²SCAN single point with band energies (8 atoms, 121 k-points, bands at 4 k-points): 11 s on 4 vCPUs (Intel Xeon Platinum 8488C).", "Our DFT code, r²SCAN DFPT Γ-point phonons, permittivity and Born charges with their ground state (8 atoms, 100 k-points, further k-points of its own for the field's response): 3.2 min on 4 vCPUs (AMD EPYC 7R32).", "pydefect, finite-size charge corrections, 13 runs: 2 to 4 s each on 4 vCPUs (AMD EPYC), summing to 33 s.", "Its runs, timed or not, include those on the perfect crystal, and the semilocal search for the defect's structures."]}}